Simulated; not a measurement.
{"subject": "Diffusion of one Zn adatom on bare TaC(100)", "series": ["Adatoms on bare TaC(100), in which the adatom changes", "Zn adatoms on bare faces of compounds and semiconductors, in which the substrate changes"], "substrate": "The cell has Ta₃₆C₃₆ and one adatom, in 9.45 × 9.45 Å at 90°, and is 22.2 Å high. The slab was cut from the bulk crystal, with 4 atomic layers. The lowest 2 are held at the bulk's places. Its lattice constants are r²SCAN+rVV10's. The clean slab was relaxed in each semilocal method, also from one random shake, which found nothing lower by over 0.02 eV.", "method": {"r²SCAN+rVV10": "Plane-wave PAW in the DFT code, with a cutoff of 450 eV (the middle of a smooth one), 4 × 4 k-points shifted off Γ, Gaussian smearing of 0.15 eV extrapolated to zero, and a dipole correction. Sites and saddles were run without spin, unless a test of each found a lower magnetic state. Each site and saddle is converged to 0.03 eV/Å on DFT's own forces, and each saddle's DFT curvature along its path is negative or nearly zero, unless a doubt says otherwise. Forces had an SCF tolerance of 1e-6 eV an atom, which is looser than the default. Each energy had the default, and the program's search for lower electronic states.", "rev-vdW-DF2": "Converged in the same way in the same cell, with a cutoff of 420 eV. r²SCAN+rVV10's points didn't give its barriers, so it had a search of its own, from those paths.", "RPBE": "Converged in the same way in the same cell, with a cutoff of 420 eV. r²SCAN+rVV10's points didn't give its barriers, so it had a search of its own, from those paths.", "search": "The learned potential PET-MAD-S v1.6.0, corrected to this case's 16 r²SCAN+rVV10 points, proposed the structures. From 6 unlike places it found 2 sites and traced 3 paths between sites. Exchange with the surface's atoms isn't covered. Every energy here is DFT's, but which sites a saddle joins, and the stability of each point in other directions, rest on that corrected potential.", "left_out": "The energies have no zero-point or thermal part, and no spin–orbit coupling. The cell is neutral, and the surface has no defects but those named."}, "known_errors": ["Against 87 measured barriers on flat faces, mostly of metals, r²SCAN+rVV10's median error is 26% (0.08 eV), more often too high than too low, which misses our mark of 20%. Between cases that share an adatom or a substrate and differ by over 0.1 eV, it has the right order in 169 of 186 pairs, with a mean error of 47% of the mean difference. The measurements have errors too, and those of different laboratories sometimes differ severalfold. Only 9 of them aren't on metals (Ge(001), Si(001), TiO2(110), graphene), and there the median error is 31% (0.09 eV), or 26% in PBEsol.", "Against 26 measured adsorption energies of metal atoms, nearly all on metals, r²SCAN+rVV10's median error is 26% (0.53 eV; always guessing the measured median gives 15%), and it binds too strongly in 21. That misses our mark of 10%.", "A harder search from other starts, begun on another potential, was made for 19 random cases of this sort (4 slower ones, on the less symmetric faces above all, had not ended, and may do worse). It changed 1 of 18 barriers by over 0.03 eV (+0.12 eV), and 3 more had a value in only one of the searches. Rearranged structures are only met by chance, and it met one over 0.1 eV below the usual search's lowest in 4 of those cases. In one its lowest site was 0.1 eV (3%) lower.", "Thicker or wider slabs of this sort weren't tried with an adatom."], "meanings": "An adsorption energy is from the clean slab and the free atom, and is negative where the atom binds. A barrier for hopping is the highest saddle on the lowest route that was found from the adatom's lowest site to a copy of it, less that site's energy. A structure counts as rearranged, and not as a site, if an atom of the slab has left its place, or if the adatom lies over 2 Å below where it would touch the slab from above (by covalent radii).", "energies_eV": {"barrier for hopping, in the easiest direction": {"r²SCAN+rVV10": 0.018, "rev-vdW-DF2": 0.032, "RPBE": 0.075}, "adsorption energy": {"r²SCAN+rVV10": -0.673, "rev-vdW-DF2": -0.484, "RPBE": -0.164}}, "agreement_between_methods": ["The barrier for hopping spans 0.057 eV among these 3 methods, or 137% of their mean size.", "The adsorption energy spans 0.509 eV among these 3 methods, or 116% of their mean size.", "They agree on the sign of each energy that more than one of them gives."], "rates_per_second": {"about": "At 25, 100, 250 and 400 °C, for crossing one copy of that saddle from the site that its barrier counts from, by transition-state theory with no tunnelling or recrossing. Every method takes r²SCAN+rVV10's prefactors, which treat the adatom alone, on a held slab, as a quantum harmonic oscillator. The prefactors haven't been checked against measurements, and an error of 0.1 eV in a barrier changes a rate 49-fold at 25 °C and 5.6-fold at 400 °C.", "hopping, in the easiest direction": {"prefactor": "1.0e12, 1.0e12, 1.0e12, 1.0e12 (from vibrations of 1.0, 1.6 and 3.3 THz at the site, and 1.4 and 3.5 THz across the saddle)", "note": "The barrier is under 3 kT from 25 °C in r²SCAN+rVV10, rev-vdW-DF2 and RPBE. The motion is then no longer by separate hops, and the rate is only a scale.", "r²SCAN+rVV10": "5.2e11, 6.0e11, 7.0e11, 7.6e11", "rev-vdW-DF2": "3.0e11, 3.9e11, 5.1e11, 6.0e11", "RPBE": "5.6e10, 1.0e11, 2.0e11, 2.9e11", "fastest_over_slowest": "9.2, 5.9, 3.5, 2.7"}}, "routes_in_r²SCAN+rVV10": {"barrier for hopping, in the easiest direction": "Routes of this height span the whole plane. On the corrected potential one of them has 3 moves, of 1.2, 1.2 and 1.5 Å, and advances by (3.1, 0.0) Å."}, "sites_and_saddles_in_r²SCAN+rVV10": {"lowest site": {"nearest_neighbours_A": "1 C at 2.30, 2 Ta at 2.86", "height_over_the_clean_slab's_outermost_atom_A": 2.11, "most_displaced_atom_of_the_slab": "Ta, by 0.06 Å", "adatom's_Bader_charge_e": -0.02, "adatom's_Hirshfeld_moment_muB": 0.0, "change_in_the_work_function_eV": 0.42, "atoms_around_the_adatom_A": "Zn 0.00 0.00 0.00; C 0.87 0.00 -2.13; Ta -0.75 1.59 -2.25; Ta -0.75 -1.60 -2.25; C -2.33 0.00 -2.13; Ta 2.41 1.58 -2.28; Ta 2.41 -1.58 -2.28; C 0.84 3.16 -2.12; C 0.84 -3.16 -2.12"}, "saddle of the hop": {"energy_over_the_lowest_site_eV": 0.018, "nearest_neighbours_A": "1 C at 2.19, 1 Ta at 2.83, 1 Ta at 3.20, 1 Ta at 3.21", "height_over_the_clean_slab's_outermost_atom_A": 2.09, "most_displaced_atom_of_the_slab": "Ta, by 0.06 Å", "adatom's_Bader_charge_e": -0.01, "adatom's_Hirshfeld_moment_muB": 0.0, "change_in_the_work_function_eV": 0.51, "adatom's_rough_share_of_the_motion_along_the_path": 0.98, "atoms_around_the_adatom_A": "Zn 0.00 0.00 0.00; C 0.37 -0.38 -2.13; Ta -1.24 1.23 -2.22; Ta 1.93 1.22 -2.24; Ta -1.23 -1.94 -2.24; C 0.35 2.80 -2.11; C -2.81 -0.36 -2.11; Ta 1.93 -1.94 -2.25; C 3.51 -0.36 -2.10; C 0.35 -3.52 -2.10"}}, "in_the_other_searches": {"rev-vdW-DF2": {"lowest site": {"nearest_neighbours_A": "1 Ta at 2.82", "size_of_the_adatom's_moment_muB": 0.0}, "saddle of the easiest hop": {"nearest_neighbours_A": "1 Ta at 2.86, 2 C at 2.95, 1 Ta at 3.24", "size_of_the_adatom's_moment_muB": 0.0}}, "RPBE": {"lowest site": {"nearest_neighbours_A": "1 Ta at 2.95", "size_of_the_adatom's_moment_muB": 0.0}, "saddle of the easiest hop": {"nearest_neighbours_A": "2 C at 3.00, 2 Ta at 3.12", "size_of_the_adatom's_moment_muB": 0.0}}}, "clean_surface": {"work_function_eV": {"r²SCAN+rVV10": 3.59, "rev-vdW-DF2": 3.88, "RPBE": 3.41}, "top_layer's_d_band_centre_from_the_Fermi_level_eV": {"r²SCAN+rVV10": {"Ta": 0.7}}}, "free_atom": {"moment_muB": {"r²SCAN+rVV10": 0.0, "rev-vdW-DF2": 0.0, "RPBE": 0.0}}, "run_times": ["r²SCAN+rVV10 relaxation of a clean slab (72 atoms): 499 s on 16 vCPUs (AMD EPYC).", "search for sites and paths on the learned potential PET-MAD-S v1.6.0 (73 atoms): 66 s on 8 vCPUs (AMD EPYC).", "r²SCAN+rVV10 single points that steer the search in the DFT code, 3 runs (73 atoms): 12 to 25 s each on one H100.", "search for sites and paths on the learned potential PET-MAD-S v1.6.0, corrected to the DFT points so far, 8 runs (73 atoms): 82 to 254 s each on 8 vCPUs (AMD EPYC, Intel Xeon).", "r²SCAN+rVV10 points that settle a minimum, and its search for lower states, in the DFT code, 2 runs (73 atoms): 37 to 59 s each on one H100.", "r²SCAN+rVV10 points that settle a saddle, and its search for lower states, in the DFT code, 2 runs (73 atoms): 46 to 54 s each on one H100.", "r²SCAN+rVV10 single point of a clean slab, with the search for lower states, in the DFT code (72 atoms): 606 s on 16 vCPUs (Intel Xeon).", "r²SCAN+rVV10 states of a free atom in the DFT code (1 atoms): 23 s on 8 vCPUs (AMD EPYC).", "r²SCAN+rVV10 single points for the adatom's vibrations in the DFT code, 2 runs (73 atoms): 29 to 33 s each on one H100.", "rev-vdW-DF2 relaxation of a clean slab, 2 runs (72 atoms): 44 to 298 s each on 16 vCPUs (AMD EPYC).", "rev-vdW-DF2 single point of a clean slab, with the search for lower states, in the DFT code (72 atoms): 289 s on 16 vCPUs (AMD EPYC).", "rev-vdW-DF2 states of a free atom in the DFT code (1 atoms): 14 s on 8 vCPUs (AMD EPYC).", "rev-vdW-DF2 points that settle a minimum, and its search for lower states, in the DFT code, 2 runs (73 atoms): 45 to 56 s each on one H100.", "rev-vdW-DF2 points that settle a saddle, and its search for lower states, in the DFT code, 2 runs (73 atoms): 54 to 75 s each on one H100.", "rev-vdW-DF2 single points that steer the search in the DFT code (73 atoms): 10 s on one H100.", "RPBE relaxation of a clean slab, 2 runs (72 atoms): 25 to 300 s each on 16 vCPUs (AMD EPYC).", "RPBE single point of a clean slab, with the search for lower states, in the DFT code (72 atoms): 260 s on 16 vCPUs (AMD EPYC).", "RPBE states of a free atom in the DFT code (1 atoms): 7 s on 8 vCPUs (AMD EPYC).", "RPBE points that settle a minimum, and its search for lower states, in the DFT code (73 atoms): 66 s on one H100.", "RPBE points that settle a saddle, and its search for lower states, in the DFT code, 3 runs (73 atoms): 29 to 39 s each on one H100."]}